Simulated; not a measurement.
{"formula": "Li2SrNb2O7", "space_group": "Cmcm", "property": "Bader charges", "method": {"name": "r²SCAN, with Bader's analysis of the density", "program": "our DFT code", "known_error": "In our tests on over 100 crystals, our DFT code's and VASP's mean charges of an element differed by 0.01 e in the median, and by about 0.3 e at most, in perchlorates, where our DFT code's match a calculation with all the electrons."}, "notes": ["Sites are numbered by element in the order of the structure's list, and are given only where an element's atoms differ by 0.05 e or more.", "A Bader charge is not an oxidation state: in a salt it's usually smaller, and in an alloy it also counts how the atoms share the space.", "Our own script averages the atoms' charges, and gives any maximum of the density on a bond between two like atoms of a non-metal or metalloid to those atoms.", "The remaining notes are on the crystal's structure and ground state.", "The gap in r²SCAN is typically 20 to 30% too narrow, by our tests."], "structure": {"cell": {"a": 17.985, "b": 5.601, "c": 5.588}, "sites": [["Li", "8e", 0.2383, 0, 0], ["Sr", "4c", 0, 0.2445, 0.25], ["Nb", "8g", 0.1161, 0.7457, 0.25], ["O", "4c", 0, 0.7951, 0.25], ["O", "8e", 0.1168, 0, 0], ["O", "8e", 0.4046, 0, 0], ["O", "8g", 0.219, 0.7184, 0.25]], "relaxed_in": "r²SCAN", "starting_structure": "a measured one from the Crystallography Open Database"}, "values": {"mean_charges_e": {"Li": 0.91, "Sr": 1.64, "Nb": 2.88, "O": -1.31}, "charges_of_unlike_sites_e": {"O1": -1.37, "O2": -1.3, "O3": -1.3, "O4": -1.32}, "mean_basin_volumes_Å3": {"Li": 3.1, "Sr": 15.4, "Nb": 8.9, "O": 14.5}}, "ground_state": {"method": "r²SCAN", "program": "our DFT code", "energy_above_hull_meV_per_atom": 6, "magnetic_order": "none"}, "run_times": {"this_property": ["Our DFT code, r²SCAN single point with Bader charges (24 atoms, 189 k-points): 11 s on 16 vCPUs (AMD EPYC)."]}}